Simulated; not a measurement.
{"formula": "Sr2TaN3", "space_group": "Cmc2_1", "property": "point defect", "of": {"defect": "O on N's site", "site": ["N", "8b", 0.1366, 0.198, 0.5318]}, "method": {"name": "HSE06 supercell at one k-point, with the atoms held where r²SCAN left them after a search in PBEsol, and corrected for its size", "program": "VASP 6.6.1, with our DFT code for the band gap and the permittivities, and pydefect 0.10.1 for the correction"}, "notes": ["Charges from +1 to −1 were calculated, in a supercell of 72 atoms whose images lie 11.2 Å apart. There, at one mean-value k-point, away from Γ, VASP relaxed eleven defect structures with PBEsol, and then, with r²SCAN, the best at each charge that the defect held. A relaxation stops, often at its first step in the second functional, once it is predicted to gain under 4 meV more in the first or 8 meV in the second, and that gain is counted. One that runs out of steps may have up to 50 meV left. The size correction (after Kumagai and Oba) uses a static permittivity of 9.3 to 12.9 by axis. Of two sites it is on the one that is lowest at a charge of +1, by 0.69 eV in PBEsol. Its other charges were started only there, and on another site its levels may differ.", "VASP then ran HSE06 on four of the defect's structures and on the perfect cell, with the atoms held. Those are the states that were stable in r²SCAN or might become so, and the hybrid hasn't tested any other charge. The valence-band top is the perfect cell's highest level, moved by r²SCAN's step from its k-point to the true top, and the gap of 3.3 eV is HSE06's by our DFT code. These values leave out spin–orbit coupling, which hardly changes the ground state's gap.", "Only the nearest neighbours are listed, so longer bonds may be left out.", "The remaining notes are on the crystal's structure and ground state.", "The gap in r²SCAN is typically 20 to 30% too narrow, by our tests."], "caution": "Some of these results are doubtful; see the notes after them.", "structure": {"cell": {"a": 11.783, "b": 6.869, "c": 5.579}, "sites": [["Sr", "8b", 0.1612, 0.1703, 0], ["Ta", "4a", 0, 0.345, 0.4732], ["N", "4a", 0, 0.3933, 0.1271], ["N", "8b", 0.1366, 0.198, 0.5318]], "relaxed_in": "r²SCAN", "starting_structure": "a guess, made by putting other elements into another crystal's structure, and relaxing or resizing it with learned potentials"}, "values": {"host_band_gap_eV": 3.29, "stable_charges": [1, 0], "further_charges_may_be_stable": true, "transition_levels": [{"charges": "+1/0", "above_valence_band_eV": null, "below_conduction_band_eV": null}]}, "ground_state": {"method": "r²SCAN", "program": "our DFT code", "energy_above_hull_meV_per_atom": 0, "magnetic_order": "none"}, "notes_on_the_results": {"notes": ["As the Fermi level rises through the gap, the defect's charge goes from +1 to 0. (+1/0) isn't settled: at a charge of 0, the study in r²SCAN, with self-interaction taken out, traps its electron, and the hybrid binds it less than that study does, and by under 0.6 eV if at all, on a structure from that study. Whatever that state's energy, the charges +1 and −1 cross 3.27 eV above the valence-band top and 0.01 eV below the conduction-band bottom, so the donor level is at least that deep. It isn't known whether the defect can turn negative.", "Counting from the valence-band top, the study from r²SCAN's energies, in the same gap, has (+1/0) at 2.90 eV. That study's energy at a charge of 0 isn't plain r²SCAN's, whose self-interaction tends to spread a carrier. The trapped electron's energy is taken from its orbital, as calculated in the same structure without that carrier. Not all of that study's levels are settled.", "At a charge of +1, it has 1 Ta at 1.95 Å and 2 Sr at 2.56 Å, where N had 1 Ta at 1.93 Å and 2 Sr at 2.55 Å.", "With self-interaction taken out, the study in r²SCAN traps an electron 0.39 eV from the conduction-band bottom, at a charge of 0. Methods can differ by half an eV or more on such a carrier, even on one structure.", "At a charge of −1 the extra electrons spread widely from each of the search's usual starting structures that settled in PBEsol, whose conduction band lies too low. So three distorted starting structures were relaxed again at a k-point where that band lies 0.42 eV higher. The lowest structure that kept those electrons localised was relaxed in r²SCAN at the usual k-point, and kept them there too.", "These further numbers aren't settled. A state at a charge of 0 isn't counted, since a carrier is bound less than in r²SCAN with its self-interaction taken out. If it is counted, then by HSE06's own states, at +1, 0 and −1, (+1/0) lies 0.09 eV below the conduction-band bottom.", "No starting structure put a second electron into the first one's distortion, so a state with two may lie lower than any here, which would deepen its level or add one.", "HSE06 often makes so wide a gap too narrow, by a few tenths of an eV or, in the widest, by over 2 eV, so levels may lie further from one edge or both than is given, and one just inside the true gap may be missed."], "on_the_method": {"known_error": "Twenty donors' levels were 0.13 eV from measured ones on average, but the eight deeper than 0.1 eV were 0.3 off and the worst 1.2."}}, "run_times": {"this_property": ["Our DFT code, r²SCAN single point (12 atoms, 48 k-points): 14 s on 4 vCPUs (Intel Xeon).", "Our DFT code, HSE06 single point (12 atoms, 48 k-points): 53 s on 16 vCPUs (Intel Xeon).", "Our DFT code, r²SCAN single point with band energies (12 atoms, 90 k-points, bands at 4 k-points): 20 s on 4 vCPUs (Intel Xeon).", "Our DFT code, r²SCAN DFPT Γ-point phonons, permittivity and Born charges with their ground state (12 atoms, 72 k-points, further k-points of its own for the field's response): 28 s on 16 vCPUs (AMD EPYC).", "pydefect, finite-size charge corrections, 16 runs: 2 to 4 s each on 4 vCPUs, summing to 36 s.", "Its runs, timed or not, include those on the perfect crystal, and the semilocal search for the defect's structures."]}}